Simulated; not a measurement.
{"formula": "RbBe2AsH2", "space_group": "Cmcm", "property": "refractive index and optical absorption", "method": {"name": "r²SCAN by independent particles, moved to HSE06's gap, without excitons, local fields, phonons or spin–orbit coupling", "program": "dft", "known_error": "In our tests on 54 crystals with direct gaps over 1.2 eV, it missed the refractive index measured below the gap by 3% on average, while Abbe numbers were about a quarter too high, and absorption near the edge was often only half the measured."}, "notes": ["The onsets share the error of HSE06's gap. In our tests on 150 semiconductors to which it gave 1 to 4 eV, HSE06 missed the measured gap by 0.3 eV on average, and was up to about 1 eV too narrow in ionic ones.", "Coordinates of k are in the reciprocal axes of the conventional cell.", "The remaining notes are on the crystal's structure and ground state.", "The gap in r²SCAN is typically 20 to 30% too narrow, by our tests."], "values": {"refractive_index_at_long_wavelengths": 2.1, "electronic_permittivity": 4.43, "refractive_index_at_589_nm": 2.2, "refractive_index_at_589_nm_by_polarisation": {"along a": 2.11, "along b": 2.27, "along c": 2.23}, "birefringence_at_long_wavelengths": 0.128, "birefringence_at_589_nm": 0.161, "abbe_number": 15, "onset_of_direct_absorption_at_1_per_μm_eV": 3.7, "onset_above_band_gap_eV": 0.62, "onset_of_direct_absorption_at_10_per_μm_eV": 4.36, "direct_absorption_at_589_nm_per_μm": 0, "efficiency_of_an_ideal_solar_cell_0.5_μm_thick_by_direct_absorption_percent": 1.0}, "structure": {"cell": {"a": 7.211, "b": 12.897, "c": 4.403}, "sites": [["Rb", "4c", 0, 0.1717, 0.25], ["Be", "8e", 0.3371, 0, 0], ["As", "4c", 0, 0.6233, 0.25], ["H", "8g", 0.2136, 0.9581, 0.25]], "relaxed_in": "r²SCAN", "starting_structure": "a calculated one from the Alexandria database"}, "ground_state": {"method": "r²SCAN", "program": "dft", "energy_above_hull_meV_per_atom": 0, "magnetic_order": "none"}, "notes_on_the_results": {"notes": ["Every transition is moved up by 0.36 eV, which makes the least direct gap 3.23 eV, as in HSE06. The band gap in HSE06 is 3.09 eV, and without phonons nothing is absorbed between the two.", "The transition across r²SCAN's least direct gap, at the zone-boundary point k = (0, 1, 0), is forbidden or nearly so: its Kane energy 2|p|²/m is under 0.01 eV. The first transition at that point whose mean Kane energy is 1 eV or more lies 1.35 eV higher.", "Direct absorption that is under 1 per μm, but can still matter in a thick piece, begins at the least direct gap of 3.23 eV.", "Some polarisation reaches 1 per μm at 3.47 eV, and at 4.21 eV all of them do, a spread of 0.74 eV. By axis, it is first reached at 4.21 eV along a, 3.85 eV along b and 3.47 eV along c.", "Up to 10 eV, the mean ε₂, smoothed by 0.1 eV, has a peak of 9.5 at 5.4 eV.", "Sunlight (AM1.5G) offers 1.4 mA/cm² above the band gap of 3.09 eV, of which a film 500 nm thick on a mirror, with no reflection at its front, absorbs 0.4 by direct transitions. With only the radiative loss of a perfect absorber with that gap, a film's efficiency would be 1.0%."]}, "run_times": {"this_property": ["HSE06 single point with band energies (12 atoms, 48 k-points, bands at 1 k-point): 6 s on 16 vCPUs (AMD EPYC).", "r²SCAN single point with independent-particle optics (12 atoms, 96 k-points, 48-point k-mesh for the optics, 72 bands, k·p interpolation between the k-points): 45 s on 4 vCPUs (Intel Xeon).", "r²SCAN single point with independent-particle optics (12 atoms, 96 k-points, 1 k-point for the optics, 21 empty bands): 14 s on 4 vCPUs (Intel Xeon).", "Together these used 5.5 vCPU-minutes."]}}